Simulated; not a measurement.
{"formula": "KNaAl2Br8", "space_group": "R-3", "property": "relaxed structure and formation energy", "method": {"name": "r²SCAN+rVV10", "program": "dft"}, "notes": ["A learned potential took the relaxation's first steps, and DFT finished it. No distortion of lower symmetry was looked for, except any that an order of spins or orbitals brings, so the crystal may be unstable against one.", "The hull is built from a list of measured and predicted phases of these elements, in the same method. Most of those were relaxed by a learned potential and then loosely by DFT, which in a few left the potential's cell as it was.", "A label such as Br1 counts that element's sites, in the structure's order.", "The formation energy is relative to bcc K, bcc Na, fcc Al and solid Br₂.", "Our list of phases has no other structure of this formula, so none was compared.", "The gap of a halide in r²SCAN+rVV10 is typically 25 to 35% too narrow, by our tests."], "structure": {"cell": {"a": 6.728, "c": 28.563}, "sites": [["K", "3a", 0, 0, 0], ["Na", "3b", 0, 0, 0.5], ["Al", "6c", 0, 0, 0.2527], ["Br", "6c", 0, 0, 0.3332], ["Br", "18f", -0.0051, 0.3538, 0.4393]], "relaxed_in": "r²SCAN+rVV10", "before_relaxation": {"source": "a calculated one from the Alexandria database", "space_group": "R-3", "cell": {"a": 6.944, "c": 30.09}, "sites": [["K", "3a", 0, 0, 0], ["Na", "3b", 0, 0, 0.5], ["Al", "6c", 0, 0, 0.2518], ["Br", "6c", 0, 0, 0.329], ["Br", "18f", 0.0039, 0.3588, 0.4389]]}}, "values": {"formation_energy_eV_per_atom": -1.511, "energy_above_hull_meV_per_atom": 8, "cohesive_energy_eV_per_atom": 3.29, "band_gap_eV": 4.93, "gap_is_direct": false, "least_direct_gap_eV": 4.95, "density_g_per_cm3": 3.36, "volume_Å3_per_atom": 31.1, "magnetic_order": "none", "dimensions_of_bonding": 3, "is_polar": false, "nearest_neighbours_Å": {"Al–Br": 2.3, "Na–Br": 2.96, "K–Br": 3.71}, "neighbours": {"K": "12 Br (6 at 3.71 and 6 at 3.88 Å) [KBr₁₂ cuboctahedron]", "Na": "6 Br at 2.96 Å [NaBr₆ octahedron]", "Al": "4 Br (1 at 2.30 and 3 at 2.31 Å) [AlBr₄ tetrahedron]", "Br1": "1 Al at 2.30 Å and 3 K at 3.88 Å", "Br2": "1 Al at 2.31 Å, 1 Na at 2.96 Å and 1 K at 3.71 Å"}, "lowest_mixture_of_other_formulas": [{"formula": "KAlBr4", "space_group": "Pnna", "share_of_atoms": 0.5, "formation_energy_eV_per_atom": -1.573, "structure_is_by_analogy": true}, {"formula": "NaAlBr4", "space_group": "Pnma", "share_of_atoms": 0.5, "formation_energy_eV_per_atom": -1.466, "structure_is_from": "the Materials Project"}], "energy_above_that_mixture_meV_per_atom": 8}, "notes_on_the_results": {"notes": ["Through its 6 Br, Na shares corners with 6 Al. Through its 4 Br, Al shares corners with 3 Na. That count leaves out K.", "No moments survive from a start with parallel spins.", "The band gap is indirect, from a point near k = (0.19, 0.38, 1.17) to Γ. The least direct gap lies at Γ. Here k is in the reciprocal axes of the conventional cell."], "on_the_method": {"known_error": "On compounds with a large volume per atom in our tests, it missed measured formation enthalpies by 0.06 eV per atom and volumes by 1.7% on average. Its competing phases and elements may have used any of our builds. Put on one zero, their energies agreed within 0.13 meV per atom in nine of ten, but about one magnetic run in fifty ended in another state."}}, "run_times": {"relaxation_and_ground_state": ["The learned potential PET-MAD, first guess at the structure, which DFT may not use (12 atoms): 18 s on 4 vCPUs (Intel Xeon).", "r²SCAN+rVV10 single point (12 atoms, 32 k-points, spin-polarised): 23 s on 4 vCPUs (Intel Xeon).", "r²SCAN+rVV10 relaxation, 2 runs (12 atoms): 6 s (108 k-points, 2 steps) and 9 s (32 k-points, 7 steps) on 16 vCPUs (Intel Xeon).", "r²SCAN+rVV10 single point with band energies, 2 runs (12 atoms, 32 k-points): 5 s (bands at 33 k-points) and 6 s (bands at 51 k-points) on 16 vCPUs (Intel Xeon).", "Together these used 9.7 vCPU-minutes."]}}